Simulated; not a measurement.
{"material": "amorphous Ge₃₆As₃₃Se₃₁", "family": "selector and phase-change alloys", "design": {"base": "Se", "second": "As", "second_percent": 33, "third": "Ge", "third_percent": 36, "fourth": null, "fourth_percent": 0}, "nominal_atomic_percent": {"As": 33.0, "Ge": 36.0, "Se": 31.0}, "method": "One cell of this glass, which learned potentials quenched from the melt and DFT then relaxed. One cell's values scatter about the glass's. The melts were cooled under a load, which was chosen to bring six trial glasses near their measured densities. So fast a quench leaves more disorder than a real glass has, and the composition may really crystallise or unmix. VASP then calculated the cells in r²SCAN+rVV10 at one k-point, without spin. A cell counts as relaxed if no force is over 0.15 eV/Å. A learned potential proposes how the ions follow a strain or a field, and directions in which it slides are pinned. That can leave one cell's modulus a fifth too high. The moduli are Voigt's averages, an upper bound. Neighbours are counted within 0.4 Å of the sum of their covalent radii but not across four-membered rings, and their means are over the atoms. The mean bond length averages each kind of bond's median. The formation energy is from the elements' crystals and molecules, whose runs had their own cutoff and k-meshes, with no correction. The electrons' responses are plain r²SCAN's. The spectrum is of independent electrons on a finer mesh, with the empty bands raised by HSE06's shift. Tauc's line is fitted where α is 100,000 to 400,000 per cm. The index is at 1550 nm, from that spectrum alone. The index leaves out the defects' absorption, below the Tauc gap or under 0.25 eV in r²SCAN. A nearly gapless cell's index can be a fifth from the others'.", "check_against_measurements": {"summary": "Against measurements on chalcogenide films and glasses, this method's mean error, and its root-mean-square error in a change, were: density 3% low and 4% (32 cases, and 1 with no value); Young's modulus 14% low and 20% (32 cases); index 7% high and 11% (18 cases); dielectric constant κ 4% high and 24% (8 cases, and 2 with no value); Tauc gap 22% low and 29% (27 cases). Over amorphous materials of all sorts, they were 1% high and 2% for 50 bond lengths, and 1% high and 13% for 53 coordination numbers. Between like materials the Tauc gap did no better than predicting no change. There were too few cases to judge dielectric constant κ. No formation energy or thermal conductivity was compared.", "properties": {"density": {"bar": "met", "least_change_taken_as_resolved": "10%"}, "Young's modulus": {"bar": "missed, with an error in a change of 20%, against a bar of 13% and 44% for predicting no change", "least_change_taken_as_resolved": "22%"}, "refractive index": {"bar": "missed, with an error in a change of 11%, against a bar of 3.5% and 22% for predicting no change", "least_change_taken_as_resolved": "13%"}, "mean bond length": {"bar": "missed, with an error in a change of 2.7% among films, against a bar of 2% and 22% for predicting no change", "least_change_taken_as_resolved": "4%"}, "mean coordination number": {"bar": "missed, with an error in a change of 13% (15% among films), against a bar of 10% and 69% for predicting no change", "least_change_taken_as_resolved": "17%"}}, "failed": {"Tauc gap, between like materials": "an error in a change of 29%, against a bar of 9% and 24% for predicting no change"}}, "atoms_in_the_cell": {"As": 32, "Ge": 35, "Se": 30}, "density_g_per_cm3": 4.934, "youngs_modulus_gpa": 38.715, "mean_coordination": 3.072, "mean_bond_length_angstrom": 2.489, "formation_energy_ev_per_atom": -0.026, "refractive_index": 3.954, "tauc_gap_ev": 0.632, "bulk_modulus_gpa": 28.304, "shear_modulus_gpa": 15.218, "hse06_gap_between_levels_at_gamma_ev": 1.012, "failures": ["It gave no response to a field. The electrons didn't reach self-consistency."], "structure_from_the_learned_potential": {"cubic_cell_side_angstrom": 13.525, "positions_angstrom": {"As": [[4.587, 3.146, 6.703], [6.432, 2.37, 10.619], [3.289, 10.584, 1.166], [12.822, 0.549, 1.262], [11.247, 8.937, 3.328], [13.31, 8.312, 9.543], [8.282, 10.378, 1.051], [10.099, 7.85, 12.252], [12.042, 11.451, 12.108], [10.822, 13.247, 10.853], [0.454, 12.921, 9.346], [13.448, 10.706, 6.089], [6.716, 5.935, 12.405], [3.376, 5.195, 9.994], [7.092, 3.013, 6.749], [11.643, 12.34, 8.692], [7.826, 7.817, 11.195], [8.791, 4.653, 12.862], [7.702, 12.62, 7.813], [12.956, 1.049, 10.912], [3.359, 2.941, 8.932], [1.192, 3.337, 7.867], [11.346, 12.115, 0.848], [6.807, 11.758, 11.491], [2.252, 1.857, 11.687], [8.304, 4.271, 1.71], [10.081, 10.127, 11.302], [4.6, 8.771, 0.058], [4.972, 12.793, 12.741], [2.644, 11.8, 12.63], [2.835, 6.427, 7.922], [6.178, 12.765, 5.87]], "Ge": [[4.91, 5.54, 7.037], [1.455, 1.735, 3.991], [9.682, 1.106, 4.238], [9.51, 2.054, 1.882], [12.4, 1.514, 3.968], [12.726, 10.475, 2.086], [12.889, 3.156, 9.518], [2.827, 3.882, 13.01], [3.001, 10.408, 4.341], [3.483, 8.736, 8.436], [5.149, 8.656, 4.556], [7.489, 1.481, 8.541], [5.559, 4.375, 2.313], [0.857, 9.391, 11.592], [5.891, 11.648, 9.182], [1.271, 9.158, 1.34], [8.653, 2.154, 12.049], [5.87, 4.877, 10.304], [10.767, 7.121, 6.889], [7.644, 11.567, 4.342], [11.665, 6.763, 10.527], [13.138, 8.584, 4.886], [4.435, 0.9, 11.021], [9.387, 6.266, 2.793], [11.501, 9.952, 9.285], [10.098, 3.61, 5.308], [2.67, 5.069, 2.545], [6.825, 9.594, 12.673], [5.41, 0.916, 1.475], [11.148, 3.274, 7.66], [1.608, 0.376, 0.104], [0.786, 0.972, 7.439], [7.933, 8.379, 2.47], [3.291, 6.373, 12.37], [7.241, 1.311, 5.011]], "Se": [[3.243, 9.293, 10.699], [12.98, 6.625, 6.19], [6.796, 5.998, 8.431], [9.692, 2.128, 9.22], [2.755, 0.5, 2.264], [12.11, 1.081, 6.473], [9.217, 6.043, 5.282], [2.207, 3.978, 4.585], [12.822, 4.787, 11.293], [9.904, 12.146, 4.181], [10.216, 5.833, 8.8], [2.274, 10.351, 6.807], [11.981, 3.894, 3.834], [3.996, 13.133, 9.032], [1.754, 8.213, 3.62], [11.568, 6.914, 2.075], [5.396, 6.27, 4.847], [7.647, 9.148, 4.812], [5.445, 2.257, 3.687], [6.487, 11.492, 2.246], [7.918, 0.826, 0.565], [10.221, 9.379, 7.258], [11.362, 2.209, 0.27], [0.297, 11.737, 3.859], [5.56, 7.758, 2.082], [2.355, 0.334, 5.782], [5.666, 9.556, 7.929], [1.009, 7.333, 13.239], [5.1, 3.111, 0.183], [1.173, 3.747, 1.184]]}}, "structure_relaxed_by_dft": {"cubic_cell_side_angstrom": 13.499, "positions_angstrom": {"As": [[4.544, 3.166, 6.629], [6.34, 2.273, 10.638], [3.254, 10.647, 1.293], [12.753, 0.483, 1.245], [11.269, 8.538, 2.793], [13.301, 8.202, 9.63], [8.294, 10.258, 1.124], [10.056, 7.864, 12.365], [11.99, 11.446, 11.979], [10.761, 13.216, 10.689], [0.523, 12.871, 9.335], [12.494, 10.646, 5.674], [6.758, 5.84, 12.411], [3.342, 5.179, 10.046], [7.062, 3.011, 6.726], [11.719, 12.232, 8.621], [7.808, 7.768, 11.175], [8.824, 4.474, 12.632], [7.768, 12.632, 7.835], [12.916, 1.011, 10.896], [3.374, 2.941, 8.863], [1.188, 3.304, 7.809], [11.316, 12.004, 0.753], [6.795, 11.819, 11.54], [2.164, 1.889, 11.763], [8.55, 4.189, 1.536], [10.037, 10.067, 11.261], [4.711, 8.971, 0.201], [4.868, 12.808, 12.683], [2.573, 11.762, 12.675], [2.963, 6.566, 8.043], [6.241, 12.705, 5.868]], "Ge": [[4.893, 5.577, 7.016], [1.27, 2.331, 3.378], [9.684, 1.042, 4.136], [9.433, 1.91, 1.772], [12.252, 1.583, 3.994], [12.742, 10.323, 1.869], [12.914, 3.149, 9.543], [2.918, 3.978, 12.996], [2.325, 11.432, 5.026], [3.54, 9.075, 8.229], [5.212, 8.687, 4.507], [7.462, 1.508, 8.539], [5.936, 4.348, 2.092], [0.795, 9.353, 11.695], [5.997, 11.574, 9.215], [1.359, 9.047, 1.468], [8.526, 1.974, 11.968], [5.803, 4.825, 10.344], [10.704, 7.01, 7.05], [7.644, 11.422, 4.316], [11.717, 6.701, 10.742], [12.91, 8.395, 4.636], [4.268, 0.864, 10.899], [10.159, 5.804, 2.836], [11.531, 9.853, 9.302], [9.889, 3.75, 5.543], [2.805, 5.309, 2.608], [6.929, 9.613, 12.66], [5.402, 0.736, 1.522], [11.11, 3.363, 7.769], [1.61, 0.364, 0.159], [0.778, 0.926, 7.391], [8.104, 8.055, 2.356], [3.645, 7.255, 12.092], [7.281, 1.297, 5.007]], "Se": [[3.166, 9.334, 10.725], [12.913, 6.637, 6.261], [6.843, 5.78, 8.451], [9.649, 2.169, 9.283], [2.737, 0.566, 2.287], [12.039, 1.142, 6.522], [9.015, 6.061, 5.746], [2.291, 4.154, 4.634], [12.992, 4.741, 11.375], [9.871, 12.094, 3.973], [10.242, 5.807, 9.066], [1.052, 10.459, 6.979], [11.788, 4.068, 3.958], [3.97, 12.882, 8.978], [1.647, 8.03, 3.663], [11.985, 6.773, 1.356], [5.463, 6.232, 4.811], [7.799, 9.044, 4.69], [5.598, 2.327, 3.592], [6.458, 11.423, 2.246], [7.922, 0.592, 0.477], [10.216, 9.301, 7.344], [11.306, 2.143, 0.205], [0.029, 11.803, 3.701], [5.486, 7.721, 2.089], [2.28, 0.36, 5.654], [6.01, 9.327, 8.446], [1.407, 7.272, 13.274], [5.116, 2.946, 0.157], [1.14, 3.874, 1.333]]}}, "run_times": ["melt and quench on a learned NEP in LAMMPS, and an anneal on PET-MAD-S 1.6, 6 runs (97 to 103 atoms): 783 to 1,622 s each on 4 vCPUs (AMD EPYC, Intel Xeon).", "r²SCAN+rVV10 relaxation in VASP, 6 runs (97 to 103 atoms): 679 to 1,592 s each on 16 vCPUs (AMD EPYC, Intel Xeon).", "r²SCAN response to a field in VASP, with no result: 4,058 s on 16 vCPUs (Intel Xeon).", "r²SCAN+rVV10 elastic constants in VASP, 6 runs (97 to 103 atoms): 664 to 1,262 s each on 16 vCPUs (AMD EPYC, Intel Xeon).", "HSE06 levels in VASP, 4 runs (97 to 103 atoms): 158 to 202 s each on 16 vCPUs (AMD EPYC, Intel Xeon).", "r²SCAN optical spectrum in VASP, 4 runs (97 to 103 atoms): 388 to 799 s each on 16 vCPUs (AMD EPYC, Intel Xeon).", "r²SCAN response to a field in VASP, 3 runs (97 to 103 atoms): 2,618 to 3,040 s each on 16 vCPUs (AMD EPYC).", "r²SCAN+rVV10 force constants in VASP, 3 runs (97 to 103 atoms): 459 to 883 s each on 16 vCPUs (AMD EPYC, Intel Xeon)."]}